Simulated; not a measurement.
{"formula": "Rb2SrCeS4", "space_group": "P2/m", "property": "orbital make-up of the electronic states", "method": {"name": "r²SCAN+rVV10, with Löwdin's projections of the states", "program": "our DFT code", "known_error": "In our tests on 61 crystals, our DFT code and VASP agreed within 0.05 eV on a centre and 1 point on a share nine times in ten, but another choice of orbitals often changes a share by 10 to 60% of itself, and typically moves a centre by 0.1 eV, or by 0.3 for an early metal's d and 0.7 for a metal's p."}, "notes": ["Our DFT code projects the states on free atoms' orbitals, made orthogonal by Löwdin's method, and our own script averages over energy, so counts and shares are approximate.", "A shell's centre is the mean energy of the middle 80% of its filled states, over all its element's atoms, and its marks are the means around their 10% and 90% points. Its count includes its share of the bonds, so a formally empty shell has one too.", "Energies are from the valence-band top, and states are counted down to −12 eV, or −17 for Rb 4p, Ce 5d and S 3p. A shell may have gaps between its marks, so its centre is a mean and needn't be a level. Weight in a distant band can pull a mark far out, and the centre too.", "The shares of the highest filled and the lowest empty state are means over any states that are degenerate with them. Those within 0.3 eV can differ, since a flatter band nearby can outweigh that state.", "The rest of the states lies in shells that aren't named, such as most elements' outer s, or in no orbital, as between the atoms. Most metals' empty p shells aren't projected on, so their neighbours' counts and shares take in part of that weight.", "The empty d shell of Sr is projected on for the shares, and not for the counts.", "The d shells of Sr and Ce are wide enough to take in part of the neighbours' states, so their weight in the filled states can be too high.", "These states are calculated without spin–orbit coupling, which would split Ce 4f and Rb 4p.", "The remaining notes are on the crystal's structure and ground state.", "r²SCAN leaves the 4f electron of trivalent Ce at the Fermi level, which can make an insulator a metal. A partly filled 4f shell has several states in r²SCAN, and a calculation can end in one that is up to 0.1 eV per atom above the lowest.", "The gap in r²SCAN+rVV10 is typically 20 to 30% too narrow, by our tests."], "caution": "The crystal's structure or ground state is in some doubt; see the notes after the results.", "values": {"filled_shells": {"Rb 4p": {"electrons_per_atom": 6.0, "centre_eV": -10.07, "lower_mark_eV": -10.8, "upper_mark_eV": -9.5}, "Ce 5d": {"electrons_per_atom": 2.1, "centre_eV": null, "lower_mark_eV": null, "upper_mark_eV": -1.1}, "Ce 4f": {"electrons_per_atom": 1.0, "centre_eV": -0.68, "lower_mark_eV": -1.3, "upper_mark_eV": -0.3}, "S 3p": {"electrons_per_atom": 5.0, "centre_eV": -1.14, "lower_mark_eV": -2.1, "upper_mark_eV": -0.4}}, "shares_within_0.3_eV_of_the_valence_band_top_percent": {"S 3p": 89, "Ce 4f": 6, "Ce 5d": 1, "Sr 4d": 1, "the rest": 3}, "shares_within_0.3_eV_of_the_conduction_band_bottom_percent": {"Ce 4f": 97, "S 3p": 2, "the rest": 1}, "shares_of_the_highest_filled_state_percent": {"S 3p": 97, "the rest": 3}, "shares_of_the_lowest_empty_state_percent": {"Ce 4f": 99, "S 3p": 1, "the rest": 1}}, "structure": {"cell": {"a": 7.33, "b": 4.239, "c": 7.951, "beta": 107.76}, "sites": [["Rb", "1a", 0, 0, 0], ["Rb", "1e", 0.5, 0.5, 0], ["Sr", "1f", 0, 0.5, 0.5], ["Ce", "1g", 0.5, 0, 0.5], ["S", "2m", 0.26, 0, 0.699], ["S", "2n", 0.287, 0.5, 0.3043]], "relaxed_in": "r²SCAN+rVV10", "starting_structure": "a calculated one from the Alexandria database"}, "ground_state": {"method": "r²SCAN+rVV10", "program": "our DFT code", "energy_above_hull_meV_per_atom": 8, "magnetic_order": "none"}, "notes_on_the_results": {"notes": ["Part of Ce 5d lies far down, among the s bands, which pull its lower mark down to −11.0 eV, and can pull its centre too, which comes out at −2.89 eV, so neither is given as a value.", "The highest energy at which Rb 4p holds most of the states is −9.26 eV, and the next band begins 6.70 eV above that.", "The remaining notes are on the crystal's structure and ground state.", "Its Ce comes out tetravalent, with no moment, which is doubtful in a compound without N, O, F or Cl: in our tests Ce was trivalent in all 30 such compounds that had a gap and a measured structure, though most of their formulas ask for that. So the real crystal, if it exists, may have moments on Ce, and then a narrower gap or none, whatever the method's usual error."]}, "run_times": {"this_property": ["Our DFT code, r²SCAN+rVV10 single point with density of states, 2 runs (8 atoms, 96 k-points, 832-point k-mesh for the density of states): 35 to 37 s each on 16 vCPUs (Intel Xeon).", "Of these, the runs added for the analysis of the shells (methods run: r²SCAN+rVV10) used 9.9 vCPU-minutes.", "Of these, the runs added for the analysis of the band edges (methods run: r²SCAN+rVV10) used 9.3 vCPU-minutes.", "A calculation may also rest on runs that weren't added for it."]}}